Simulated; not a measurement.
{"formula": "PbSnTe2", "space_group": "R3m", "property": "spontaneous polarisation and its reversal", "method": {"name": "r²SCAN+rVV10, by the Berry phase along a path from a relaxed non-polar structure, at 0 K", "program": "The DFT code, with our own scripts for that structure, the path, the branch and the barrier", "known_error": "No measurement tests this route's polarisation, but those of 22 ferroelectric phases were typically 28% from the measured ones in our tests."}, "notes": ["The polarisation by this route is the change from the reference, a non-polar structure halfway to the reversed crystal, on the one branch that the Berry phase follows over 9 points of a path from there to the crystal, which are interpolated and not relaxed. It is the charge that this route carries, and one that moves other atoms, or turns whole molecules, can give another size or the opposite sign.", "The reference was relaxed with its symmetry held, and is given with its own axes, origin and order of sites.", "The ideal field comes from the path's steepest slope of the energy against the polarisation, with the whole crystal turning over at once. Real crystals switch at far lower fields, by moving the walls between domains, if they don't break down first.", "The search can miss a real ferroelectric, as in our tests it did NaNO₂, which reverses by turning its groups.", "Where a cation has a lone pair, as Pb, Bi and Sn can, r²SCAN can greatly overstate the polar distortion, as it did in PbTiO₃ and Sn₂P₂S₆.", "The remaining notes are on the crystal's structure and ground state.", "Without spin–orbit coupling, the gap in r²SCAN+rVV10 of a compound of Pb, Bi or Po can be far wider than the real one, as it is in PbTe and Bi₂Te₃.", "With spin–orbit coupling a gap in r²SCAN+rVV10 is usually too narrow, so it needn't be nearer the real one than the gap without."], "caution": "Some of these results are doubtful; see the notes after them.", "values": {"spontaneous_polarisation_μC_per_cm2": null, "switching_barrier_upper_bound_meV_per_atom": 77.9, "polar_well_depth_upper_bound_meV_per_atom": -53.0, "ideal_switching_field_upper_bound_MV_per_cm": 19.6, "polarisation_by_this_route_μC_per_cm2": 48.9, "its_components_along_the_axes_μC_per_cm2": {"c": -48.9}, "quanta_between_branches_μC_per_cm2": {"c": 284}, "shifts_along_the_polarisation_Å": {"Pb": 0.38, "Sn": 0.25, "Te1": 0.07, "Te2": -0.07}, "reference_band_gap_eV": 0.52, "reference_energy_above_the_crystal_meV_per_atom": -53.0, "reference_structure": {"space_group": "R-3m", "cell": {"a": 4.532, "c": 22.241}, "sites": [["Pb", "3a", 0, 0, 0], ["Sn", "3b", 0, 0, 0.5], ["Te", "6c", 0, 0, 0.2473]]}}, "structure": {"cell": {"a": 4.42, "c": 24.235}, "sites": [["Pb", "3a", 0, 0, 0], ["Sn", "3a", 0, 0, 0.172], ["Te", "3a", 0, 0, 0.5937], ["Te", "3a", 0, 0, 0.7713]], "relaxed_in": "r²SCAN+rVV10", "starting_structure": "a calculated one from the Alexandria database"}, "ground_state": {"method": "r²SCAN+rVV10", "program": "dft", "energy_above_hull_meV_per_atom": 58, "magnetic_order": "none"}, "notes_on_the_results": {"notes": ["The polarisation is given as this route's and not as the crystal's, since only long routes were found, and those can differ widely in the charge that they carry.", "The shifts of the crystal's sites run from the reference to the crystal, and are measured from the mean of the Te atoms. The largest shift in any direction is 1.33 Å, of Pb.", "Barrier to reversal: at most 77.9 meV per atom, which is the rise out of the reference, since that lies lower. The crystal needs only 24.9 meV per atom, or less, to fall into it, over a hump at 30% of the way. The points between the two are interpolated and not relaxed, and another route could be easier.", "The path has a gap at every point that was calculated.", "The search found only far references, which take a large shear, or a shift of over 1.2 Å for some atom or 0.56 Å as a root mean square. A real crystal may well not switch by so long a route.", "Spin–orbit coupling, which the path leaves out, closes the crystal's calculated gap, and if it closes the real one these values don't hold.", "The reference lies below the crystal, so the crystal is at best metastable.", "The remaining notes are on the crystal's structure and ground state.", "Another structure of this formula, one from the Materials Project in space group R-3m, lies 53 meV per atom below the crystal."]}, "run_times": {"this_property": ["r²SCAN+rVV10 relaxation, 2 runs (4 atoms): 15 s (160 k-points, 5 steps) and 19 s (147 k-points, 9 steps) on 4 vCPUs (AMD EPYC).", "r²SCAN+rVV10 relaxation (4 atoms, 256 k-points, 5 steps): 8 s on 16 vCPUs (AMD EPYC).", "r²SCAN+rVV10 single point with band energies (4 atoms, 192 k-points, bands at 242 k-points): 8 s on 16 vCPUs (AMD EPYC).", "r²SCAN+rVV10 single point with band energies (4 atoms, 192 k-points, bands at 32 k-points): 8 s on 4 vCPUs (AMD EPYC).", "r²SCAN+rVV10 single point with Berry-phase polarisation, 9 runs (4 atoms, 9×9×9 k-mesh): 49 to 84 s each on 4 vCPUs (AMD EPYC), summing to 11 min.", "Together these used 52 vCPU-minutes."]}}